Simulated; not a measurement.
{"formula": "YAg3P2S8", "space_group": "C2/c", "property": "surface energy and band edges", "of": {"face": "(1 0 0)", "termination": "S, with Ag at 0.25 Å, S at 0.48 Å and S at 0.61 Å beneath it as cut"}, "method": {"name": "r²SCAN on a slab, with HSE06 for the band edges that are marked so", "program": "dft", "known_error": "In our tests on ten faces, ionisation energies were on average 0.4 eV off in HSE06 and 0.8 in r²SCAN, and up to 1.1 and 1.7 too low (MgO), and seven faces' affinities 0.3 and 0.4 eV off on average, and up to 0.9 and 1.2; the surface energy is untested."}, "notes": ["The cut breaks 4.6 Ag–S (2.59 Å) bonds per nm², for the two new faces together.", "The slab is bare and stoichiometric. A learned potential (PET-OMat) chose its cut and starting positions, from which r²SCAN relaxed it, with its middle held. A reconstruction may have been missed.", "The remaining notes are on the crystal's structure and ground state.", "r²SCAN puts Cu's and Ag's filled d levels too high, so such a compound's gap is typically 0.6 to 1.1 eV too narrow, and can close."], "caution": "Some of these results are doubtful; see the notes after them.", "structure": {"cell": {"a": 17.012, "b": 9.281, "c": 9.454, "beta": 123.32}, "sites": [["Ag", "4e", 0, 0.0681, 0.25], ["Ag", "8f", 0.151, 0.1138, 0.7749], ["Y", "4e", 0, 0.4672, 0.25], ["P", "8f", 0.098, 0.2575, 0.0679], ["S", "8f", 0.0419, 0.3224, 0.5803], ["S", "8f", 0.1251, 0.0527, 0.0235], ["S", "8f", 0.1346, 0.2636, 0.3123], ["S", "8f", 0.1684, 0.4057, 0.0195]], "relaxed_in": "r²SCAN", "starting_structure": "a calculated one from the Materials Project", "slab": {"atoms": 84, "thickness_A": 21.3, "surface_cell": {"a": 9.45, "b": 9.28, "gamma": 90.0}}}, "values": {"surface_energy_J_per_m2": 0.14, "ionisation_energy_eV": 6.04, "electron_affinity_eV": 3.76, "ionisation_energy_hse06_eV": 6.49, "electron_affinity_hse06_eV": 3.48, "gap_at_face_eV": 2.28, "tensile_surface_stress_averaged_over_directions_N_per_m": 0.2, "outer_atoms_move_out_from_slab_middle_A": {"S": 0.03}}, "ground_state": {"method": "r²SCAN", "program": "dft", "energy_above_hull_meV_per_atom": 0, "magnetic_order": "none"}, "notes_on_the_results": {"notes": ["The face is weakly bound and r²SCAN lacks long-range dispersion forces, so its surface energy may be too low."]}, "run_times": {"this_property": ["The learned potential PET-OMat, first guess at the structure, which DFT may not use (28 atoms): 9 s on 4 vCPUs (AMD EPYC).", "The learned potential PET-OMat, screening and relaxations of candidate slabs, 4 runs: from 2.8 min (at most 128 atoms, 1 face) to 13 min (at most 128 atoms, 16 faces) on 16 vCPUs (AMD EPYC), summing to 24 min.", "r²SCAN relaxation in a fixed cell, 8 runs (4 k-points, cell with vacuum): from 22 s (56 atoms, 7 steps) to 68 s (84 atoms, 9 steps) on 16 vCPUs (AMD EPYC), summing to 5.8 min.", "r²SCAN single point, 15 runs: from 10 s (28 atoms, 36 k-points) to 49 s (84 atoms, 9 k-points, cell with vacuum) on 16 vCPUs, summing to 6.1 min.", "r²SCAN single point with band energies, 4 runs (84 atoms, 9 k-points, cell with vacuum): from 76 s to 98 s (both of those: bands at 14 k-points) on 16 vCPUs (AMD EPYC), summing to 5.8 min.", "r²SCAN single point with band energies (28 atoms, 16 k-points, bands at 1 k-point): 20 s on 4 vCPUs (AMD EPYC).", "HSE06 single point with band energies (28 atoms, 16 k-points, bands at 3 k-points): 27 s on 32 vCPUs (AMD EPYC).", "HSE06 single point, 4 runs (56 atoms, 4 k-points, cell with vacuum): 99 s to 2.1 min each on 16 vCPUs (AMD EPYC), summing to 7.6 min.", "Together these used 13 vCPU-hours.", "These runs were for 4 cuts of its faces together."]}}